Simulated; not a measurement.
{"formula": "RbTlPbBr6", "space_group": "P312", "property": "band gap", "method": {"name": "HSE06, without phonons or spin–orbit coupling, but for the values that name the coupling", "program": "dft", "known_error": "In our tests on 150 semiconductors to which it gave 1 to 4 eV, HSE06 missed the measured gap by 0.3 eV on average, and was up to about 1 eV too narrow in ionic ones."}, "notes": ["HSE06's band edges were sought on its k-mesh, at points where the ground state's bands lie at or near their edges, and where its own levels pointed to a narrower gap. So a place that symmetry doesn't fix is usually taken from those bands, and is only rough.", "The change that spin–orbit coupling makes to the gap is from HSE06 made self-consistent with it.", "In our tests on 16 gaps under 4 eV, HSE06 with the coupling was 0.2 eV narrower than measured on average, and it can be 1 eV narrower in an ionic crystal.", "Coordinates of k are in the reciprocal axes of the conventional cell."], "values": {"band_gap_eV": 2.13, "gap_type": "indirect", "valence_top_at": "near k = (0.67, −0.33, 0.25)", "conduction_bottom_at": "Γ", "least_direct_gap_eV": 2.48, "least_direct_gap_at": "near k = (0.2, 0, 0)", "band_gap_with_spin_orbit_eV": 2.07, "least_direct_gap_with_spin_orbit_eV": 2.42}, "structure": {"cell": {"a": 7.546, "c": 7.013}, "sites": [["Rb", "1a", 0, 0, 0], ["Tl", "1d", "1/3", "2/3", 0.5], ["Pb", "1f", "2/3", "1/3", 0.5], ["Br", "6l", 0.0257, 0.3855, 0.2656]], "relaxed_in": "r²SCAN+rVV10", "starting_structure": "a calculated one from the Alexandria database"}, "ground_state": {"method": "r²SCAN+rVV10", "program": "dft", "energy_above_hull_meV_per_atom": 49, "band_gap_eV": 1.55, "band_gap_with_spin_orbit_eV": 1.51, "magnetic_order": "none"}, "run_times": {"this_property": ["HSE06 single point with band energies, 2 runs (9 atoms): 11 s (12 k-points, bands at 2 k-points) and 32 s (36 k-points, bands at 6 k-points) on 16 vCPUs.", "HSE06+SOC single point with band energies (9 atoms, 12 k-points, bands at 2 k-points): 2.0 min on 16 vCPUs (Intel Xeon).", "Together these used 44 vCPU-minutes."]}}